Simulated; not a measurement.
{"formula": "(S8)3(AsI3)", "space_group": "R3m", "property": "effective masses", "method": {"name": "r²SCAN+rVV10 without spin–orbit coupling or phonons, as the bare bands' conductivity masses, averaged over each edge's carriers at 300 K", "program": "The DFT code and BoltzTraP2 26.3.1", "known_error": "We have no test on crystals of molecules or on bands as narrow as its electrons', whose masses depend strongly on the functional, and whose real carriers often hop as small polarons."}, "notes": ["A carrier's mass is the harmonic mean over directions.", "The distance to the next band is the least at one k-point, among the states within 0.1 eV of the edge.", "A density-of-states mass gives the effective density of states at 300 K, and can lie under the conductivity mass where a band isn't parabolic.", "Spin–orbit coupling on its heavy atoms can change the masses markedly.", "Values are capped at 50 mₑ. A heavier mass is only rough, and the interpolation's noise can make it far too light.", "Coordinates of k are in the reciprocal axes of the conventional cell.", "The remaining notes are on the crystal's structure and ground state.", "In a crystal of molecules, the gap in r²SCAN+rVV10 was typically 35 to 45% narrower than by G₀W₀ in our tests."], "structure": {"cell": {"a": 24.711, "c": 4.311}, "sites": [["As", "3a", 0, 0, 0.0132], ["S", "9b", 0.0919, 0.9081, 0.0921], ["S", "9b", 0.2018, 0.7982, 0.1401], ["S", "18c", 0.039, 0.2135, 0.3276], ["S", "18c", 0.0391, 0.4236, 0.7894], ["S", "18c", 0.1178, 0.3693, 0.3674], ["I", "9b", 0.2797, 0.7203, 0.3998]], "relaxed_in": "r²SCAN+rVV10", "starting_structure": "a measured one from the Crystallography Open Database"}, "values": {"electron_mass_mₑ": 4.4, "electron_masses_by_direction_mₑ": {"in the ab plane": 33, "along c": 1.6}, "electron_density_of_states_mass_mₑ": 3.5, "effective_density_of_conduction_states_at_300_K_per_cm3": 1.7e+20, "conduction_bottom_at": "Γ", "distance_to_the_next_conduction_band_eV": 0.32, "hole_mass_mₑ": 2.9, "hole_masses_by_direction_mₑ": {"in the ab plane": "over 50", "along c": 1.0}, "hole_density_of_states_mass_mₑ": 6.5, "effective_density_of_valence_states_at_300_K_per_cm3": 4.2e+20, "valence_top_at": "zone-boundary point k = (0.5, 0, 0.5)", "distance_to_the_next_valence_band_eV": 0.0}, "ground_state": {"method": "r²SCAN+rVV10", "program": "dft", "energy_above_hull_meV_per_atom": 0, "magnetic_order": "none"}, "notes_on_the_results": {"notes": ["Holes, whose edge lies at the zone-boundary point k = (0.5, 0, 0.5): 62 mₑ in the ab plane and 1.01 along c, with a harmonic mean of 2.95. Their density-of-states mass, with all bands and valleys, is 6.53 mₑ. At the edge's own wavevector, the next band lies 0.02 eV lower. Among the states within 0.1 eV of the edge, that vertical distance falls to zero."]}, "run_times": {"this_property": ["r²SCAN+rVV10 single point with band energies, 5 runs (28 atoms, 28 k-points): from 13 s (bands at 22 k-points) to 3.1 min (bands at 320 k-points) on 16 vCPUs, summing to 8.2 min.", "BoltzTraP2, band interpolation and Boltzmann transport (28 atoms, 9 bands, 155 irreducible k-points): 4 s on 4 vCPUs (Intel Xeon).", "Together these used 2.2 vCPU-hours."]}}